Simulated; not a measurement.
{"formula": "Hf4Ta2Ga3C3", "space_group": "C2/c", "property": "plasma frequency and Fermi velocity", "method": {"name": "r²SCAN", "program": "The DFT code and BoltzTraP2 26.3.1", "known_error": "In our tests on 28 metals, its plasma frequencies missed the measured ones by 13% in the median and were mostly too high, most of all in the magnets Fe and FeSn, at 1.7 and 2.6 times the measured."}, "notes": ["BoltzTraP2 interpolated the bands from 3383 irreducible k-points. The sums over the Fermi surface are at 300 K, without spin–orbit coupling. The plasma frequency is Drude's, unscreened. All electrons are taken to have one mean free path λ, which isn't calculated. Correlations that make electrons heavier are left out."], "values": {"plasma_frequency_eV": 2.89, "rms_fermi_velocity_1e5_m_per_s": 4.21, "resistivity_times_mean_free_path_1e-16_ohm_m2": 27.4, "lowest_plasma_frequency_eV": 2.32, "highest_plasma_frequency_eV": 3.17, "resistivity_times_mean_free_path_along_best_axis_1e-16_ohm_m2": 25.2, "resistivity_times_mean_free_path_along_worst_axis_1e-16_ohm_m2": 31.7}, "structure": {"cell": {"a": 9.658, "b": 5.579, "c": 14.081, "beta": 103.24}, "sites": [["Hf", "8f", 0.115, 0.0794, 0.0944], ["Hf", "8f", 0.2165, 0.0853, 0.4056], ["Ta", "8f", 0.0575, 0.4149, 0.9169], ["Ga", "4e", 0, 0.8819, 0.25], ["Ga", "8f", 0.1493, 0.4338, 0.2488], ["C", "4c", 0.25, 0.25, 0], ["C", "8f", 0.0824, 0.2525, 0.5]], "relaxed_in": "r²SCAN", "starting_structure": "a calculated one from the Open Quantum Materials Database"}, "ground_state": {"method": "r²SCAN", "program": "dft", "energy_above_hull_meV_per_atom": 0, "magnetic_order": "none"}, "notes_on_the_results": {"notes": ["The plasma frequency is 3.17 eV at 3° from a, 3.10 along b and 2.32 at 3° from the normal to the ab plane, with a root mean square of 2.89. On their own k-mesh, these sums have 0.28 states per eV and atom at the Fermi level.", "The resistivity times λ is 25.2 × 10⁻¹⁶ Ω m² at 9° from a, 26.3 along b and 31.7 at 9° from the normal to the ab plane, with a harmonic mean of 27.4."]}, "run_times": {"this_property": ["r²SCAN single point with band energies, 12 runs (24 atoms, 144 k-points): from 15 s (bands at 61 k-points) to 4.7 min (bands at 1,128 k-points) on 16 vCPUs, summing to 26 min.", "BoltzTraP2, band interpolation and Boltzmann transport, 4 runs (24 atoms): from 4 s (6 bands, 61 irreducible k-points) to 7 s (8 bands, 1,214 irreducible k-points) on 4 vCPUs (AMD EPYC), summing to 19 s.", "BoltzTraP2, band interpolation and Boltzmann transport (24 atoms, 7 bands, 3,383 irreducible k-points): 28 s on 32 vCPUs (AMD EPYC).", "Together these used 7.1 vCPU-hours."]}}